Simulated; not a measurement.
{"series": "On surfaces of AlF₃, a metal atom takes 1 OH in exchange for the surface's halide", "what_changes": "the face or the site", "about": "These values are gathered from the members' own records, and the series may have further members that aren't given here. A pair of members is compared in the methods that have both. The methods disagree on it if two put it in opposite orders, each by more than any stated margin, and it's otherwise too close to tell if one is within that margin. Signs are counted likewise. A percentage is null where the mean size is within the margin. Agreement between methods doesn't show that they're right.", "quantities": [{"quantity": "the energy to take up the last ligand from its acid, in eV", "methods_and_checks": ["A model of a step in thermal atomic layer etching. Materials and reagents are varied systematically, so this pair needn't be a known or workable etch. Each value is the energy of its equation's right side less the left, so a large positive one is a very unfavourable step. What isn't in square brackets is a gas. Each gas is the one written molecule, though some would condense or form dimers, as those of Al and Ga do strongly. Plane-wave PAW DFT, with no zero-point terms. Learned potentials proposed the structures, r²SCAN+rVV10 converged them, and any other method is a single point on those. RPBE has no dispersion term, so can put a state that dispersion binds, as it does a large adsorbed molecule, far too high. This sort missed our check against the temperatures at which chlorosilanes and TiCl₄ begin to etch fluoride powders, which tests only an order. Over 17 cases, the energy of an atom's whole removal from one flat face in r²SCAN+rVV10 put 28 of 38 like pairs (74%) in the measured order, where the mark was 75% and chance gives 50%. Those cases rest on seven slabs, and no other ligand or sort of surface was tested. With two or more ligands on the atom, one search alone can miss a far lower form. "], "members": [{"member": "α-AlF₃(01-12) at its fivefold site", "note": "[surface] + H₂O → [Al with 1 OH] + HF.", "r²SCAN+rVV10": 0.09, "HSE06-D3(BJ)": 0.06, "rev-vdW-DF2": 0.04, "RPBE": 0.17, "ωB97M-V": 0.05}, {"member": "α-AlF₃(01-12) at its sixfold site", "note": "[surface] + H₂O → [Al with 1 OH] + HF.", "r²SCAN+rVV10": 0.09, "HSE06-D3(BJ)": 0.06, "rev-vdW-DF2": 0.04, "RPBE": 0.18, "ωB97M-V": 0.05}, {"member": "α-AlF₃(01-12) with one added AlF₃ unit", "note": "[surface] + H₂O → [Al with 1 OH] + HF. With 1 OH, the Al atom has moved 3.4 Å from its site.", "r²SCAN+rVV10": -0.02, "HSE06-D3(BJ)": -0.04, "rev-vdW-DF2": -0.05, "RPBE": 0.09, "ωB97M-V": -0.06}], "agreement": {"margin": 0.03, "all methods but RPBE": {"on_each_member's_sign": {"agree": 2, "disagree": 0, "too_close_to_tell": 1}, "on_each_pair's_order": {"agree": 2, "disagree": 0, "too_close_to_tell": 1}}, "all methods": {"on_each_member's_sign": {"agree": 2, "disagree": 1}, "on_each_pair's_order": {"agree": 2, "disagree": 0, "too_close_to_tell": 1}}, "HSE06-D3(BJ) against r²SCAN+rVV10": {"on_each_member's_sign": {"agree": 2, "disagree": 0, "too_close_to_tell": 1}, "on_each_pair's_order": {"agree": 2, "disagree": 0, "too_close_to_tell": 1}, "mean_difference": -0.0267, "mean_absolute_difference_as_percent_of_the_mean_size": 40.0, "mean_absolute_difference_in_changes_between_members_as_percent_of_their_mean_size": 9.1}, "rev-vdW-DF2 against r²SCAN+rVV10": {"on_each_member's_sign": {"agree": 2, "disagree": 0, "too_close_to_tell": 1}, "on_each_pair's_order": {"agree": 2, "disagree": 0, "too_close_to_tell": 1}, "mean_difference": -0.0433, "mean_absolute_difference_as_percent_of_the_mean_size": 65.0, "mean_absolute_difference_in_changes_between_members_as_percent_of_their_mean_size": 18.2}, "ωB97M-V against r²SCAN+rVV10": {"on_each_member's_sign": {"agree": 2, "disagree": 0, "too_close_to_tell": 1}, "on_each_pair's_order": {"agree": 2, "disagree": 0, "too_close_to_tell": 1}, "mean_difference": -0.04, "mean_absolute_difference_as_percent_of_the_mean_size": 60.0, "mean_absolute_difference_in_changes_between_members_as_percent_of_their_mean_size": 0.0}, "RPBE against r²SCAN+rVV10": {"on_each_member's_sign": {"agree": 2, "disagree": 0, "too_close_to_tell": 1}, "on_each_pair's_order": {"agree": 2, "disagree": 0, "too_close_to_tell": 1}, "mean_difference": 0.0933, "mean_absolute_difference_as_percent_of_the_mean_size": 140.0, "mean_absolute_difference_in_changes_between_members_as_percent_of_their_mean_size": 27.3}}}, {"quantity": "the energy for the atom to leave with its ligands, in eV", "methods_and_checks": ["A model of a step in thermal atomic layer etching. Materials and reagents are varied systematically, so this pair needn't be a known or workable etch. Each value is the energy of its equation's right side less the left, so a large positive one is a very unfavourable step. What isn't in square brackets is a gas. Each gas is the one written molecule, though some would condense or form dimers, as those of Al and Ga do strongly. Plane-wave PAW DFT, with no zero-point terms. Learned potentials proposed the structures, r²SCAN+rVV10 converged them, and any other method is a single point on those. RPBE has no dispersion term, so can put a state that dispersion binds, as it does a large adsorbed molecule, far too high. This sort missed our check against the temperatures at which chlorosilanes and TiCl₄ begin to etch fluoride powders, which tests only an order. Over 17 cases, the energy of an atom's whole removal from one flat face in r²SCAN+rVV10 put 28 of 38 like pairs (74%) in the measured order, where the mark was 75% and chance gives 50%. Those cases rest on seven slabs, and no other ligand or sort of surface was tested. With two or more ligands on the atom, one search alone can miss a far lower form. "], "members": [{"member": "α-AlF₃(01-12) at its fivefold site", "note": "[Al with 1 OH] → [vacancy] + AlF₂(OH). In r²SCAN+rVV10 the vacancy can heal by 0.7 eV.", "r²SCAN+rVV10": 6.06, "HSE06-D3(BJ)": 5.6, "rev-vdW-DF2": 5.16, "RPBE": 3.52, "ωB97M-V": 5.85}, {"member": "α-AlF₃(01-12) at its sixfold site", "note": "[Al with 1 OH] → [vacancy] + AlF₂(OH). In r²SCAN+rVV10 the vacancy can heal by 0.8 eV.", "r²SCAN+rVV10": 6.13, "HSE06-D3(BJ)": 5.67, "rev-vdW-DF2": 5.21, "RPBE": 3.6, "ωB97M-V": 5.91}, {"member": "α-AlF₃(01-12) with one added AlF₃ unit", "note": "[Al with 1 OH] → [vacancy] + AlF₂(OH). With 1 OH, the Al atom has moved 3.4 Å from its site.", "r²SCAN+rVV10": 3.98, "HSE06-D3(BJ)": 3.65, "rev-vdW-DF2": 3.34, "RPBE": 2.18, "ωB97M-V": 3.82}], "agreement": {"margin": 0.03, "all methods but RPBE": {"on_each_member's_sign": {"agree": 3, "disagree": 0}, "on_each_pair's_order": {"agree": 3, "disagree": 0}}, "all methods": {"on_each_member's_sign": {"agree": 3, "disagree": 0}, "on_each_pair's_order": {"agree": 3, "disagree": 0}}, "HSE06-D3(BJ) against r²SCAN+rVV10": {"on_each_member's_sign": {"agree": 3, "disagree": 0}, "on_each_pair's_order": {"agree": 3, "disagree": 0}, "mean_difference": -0.417, "mean_absolute_difference_as_percent_of_the_mean_size": 7.7, "mean_absolute_difference_in_changes_between_members_as_percent_of_their_mean_size": 6.0}, "rev-vdW-DF2 against r²SCAN+rVV10": {"on_each_member's_sign": {"agree": 3, "disagree": 0}, "on_each_pair's_order": {"agree": 3, "disagree": 0}, "mean_difference": -0.82, "mean_absolute_difference_as_percent_of_the_mean_size": 15.2, "mean_absolute_difference_in_changes_between_members_as_percent_of_their_mean_size": 13.0}, "ωB97M-V against r²SCAN+rVV10": {"on_each_member's_sign": {"agree": 3, "disagree": 0}, "on_each_pair's_order": {"agree": 3, "disagree": 0}, "mean_difference": -0.197, "mean_absolute_difference_as_percent_of_the_mean_size": 3.6, "mean_absolute_difference_in_changes_between_members_as_percent_of_their_mean_size": 2.8}, "RPBE against r²SCAN+rVV10": {"on_each_member's_sign": {"agree": 3, "disagree": 0}, "on_each_pair's_order": {"agree": 3, "disagree": 0}, "mean_difference": -2.29, "mean_absolute_difference_as_percent_of_the_mean_size": 42.5, "mean_absolute_difference_in_changes_between_members_as_percent_of_their_mean_size": 34.4}}}, {"quantity": "the energy of the whole removal from this site, in eV", "methods_and_checks": ["A model of a step in thermal atomic layer etching. Materials and reagents are varied systematically, so this pair needn't be a known or workable etch. Each value is the energy of its equation's right side less the left, so a large positive one is a very unfavourable step. What isn't in square brackets is a gas. Each gas is the one written molecule, though some would condense or form dimers, as those of Al and Ga do strongly. Plane-wave PAW DFT, with no zero-point terms. Learned potentials proposed the structures, r²SCAN+rVV10 converged them, and any other method is a single point on those. RPBE has no dispersion term, so can put a state that dispersion binds, as it does a large adsorbed molecule, far too high. This sort missed our check against the temperatures at which chlorosilanes and TiCl₄ begin to etch fluoride powders, which tests only an order. Over 17 cases, the energy of an atom's whole removal from one flat face in r²SCAN+rVV10 put 28 of 38 like pairs (74%) in the measured order, where the mark was 75% and chance gives 50%. Those cases rest on seven slabs, and no other ligand or sort of surface was tested. With two or more ligands on the atom, one search alone can miss a far lower form. "], "members": [{"member": "α-AlF₃(01-12) at its fivefold site", "note": "[surface] + H₂O → [vacancy] + AlF₂(OH) + HF. In r²SCAN+rVV10 the vacancy can heal by 0.7 eV.", "r²SCAN+rVV10": 6.15, "HSE06-D3(BJ)": 5.66, "rev-vdW-DF2": 5.2, "RPBE": 3.69, "ωB97M-V": 5.9}, {"member": "α-AlF₃(01-12) at its sixfold site", "note": "[surface] + H₂O → [vacancy] + AlF₂(OH) + HF. In r²SCAN+rVV10 the vacancy can heal by 0.8 eV.", "r²SCAN+rVV10": 6.21, "HSE06-D3(BJ)": 5.73, "rev-vdW-DF2": 5.25, "RPBE": 3.78, "ωB97M-V": 5.96}, {"member": "α-AlF₃(01-12) with one added AlF₃ unit", "note": "[surface] + H₂O → [vacancy] + AlF₂(OH) + HF.", "r²SCAN+rVV10": 3.96, "HSE06-D3(BJ)": 3.62, "rev-vdW-DF2": 3.29, "RPBE": 2.27, "ωB97M-V": 3.75}], "agreement": {"margin": 0.03, "all methods but RPBE": {"on_each_member's_sign": {"agree": 3, "disagree": 0}, "on_each_pair's_order": {"agree": 3, "disagree": 0}}, "all methods": {"on_each_member's_sign": {"agree": 3, "disagree": 0}, "on_each_pair's_order": {"agree": 3, "disagree": 0}}, "HSE06-D3(BJ) against r²SCAN+rVV10": {"on_each_member's_sign": {"agree": 3, "disagree": 0}, "on_each_pair's_order": {"agree": 3, "disagree": 0}, "mean_difference": -0.437, "mean_absolute_difference_as_percent_of_the_mean_size": 8.0, "mean_absolute_difference_in_changes_between_members_as_percent_of_their_mean_size": 6.7}, "rev-vdW-DF2 against r²SCAN+rVV10": {"on_each_member's_sign": {"agree": 3, "disagree": 0}, "on_each_pair's_order": {"agree": 3, "disagree": 0}, "mean_difference": -0.86, "mean_absolute_difference_as_percent_of_the_mean_size": 15.8, "mean_absolute_difference_in_changes_between_members_as_percent_of_their_mean_size": 12.9}, "ωB97M-V against r²SCAN+rVV10": {"on_each_member's_sign": {"agree": 3, "disagree": 0}, "on_each_pair's_order": {"agree": 3, "disagree": 0}, "mean_difference": -0.237, "mean_absolute_difference_as_percent_of_the_mean_size": 4.4, "mean_absolute_difference_in_changes_between_members_as_percent_of_their_mean_size": 1.8}, "RPBE against r²SCAN+rVV10": {"on_each_member's_sign": {"agree": 3, "disagree": 0}, "on_each_pair's_order": {"agree": 3, "disagree": 0}, "mean_difference": -2.19, "mean_absolute_difference_as_percent_of_the_mean_size": 40.3, "mean_absolute_difference_in_changes_between_members_as_percent_of_their_mean_size": 34.2}}}]}